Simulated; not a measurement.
{"formula": "Sr4Cu2WMoO12", "space_group": "P4/m", "property": "lattice thermal conductivity", "of": {"temperature_K": 300}, "method": {"name": "the phonons' Boltzmann equation with three-phonon, four-phonon and isotope scattering but none by spins, and wave-like tunnelling between branches, on forces from r²SCAN", "program": "The DFT code, phono3py 4.13 and FourPhonon 1.3, with our own scripts for the force constants", "known_error": "In our test of r²SCAN near 300 K on 7 crystals with such strongly damped phonons, it was typically a factor of 1.4 from the measured value, and mostly too low. None of those was a metal or a magnet, or held hydrogen."}, "notes": ["W and Mo are ordered here on sites with like surroundings, over which a real sample may mix them at random. The conductivity is the ordered model's. Scattering by disorder is left out, so the disordered alloy's may be several times lower, above all where it mixes unlike masses.", "The conductivity is a mean over directions, for the perfect lattice as it is at 0 K, whether or not that survives to this temperature.", "The force constants were fitted to the forces in 36 randomly displaced supercells, with Born charges found by perturbation theory with PBEsol+U, on the crystal as relaxed in that, with a U of 7 eV on Cu, 4.38 eV on Mo and 6.2 eV on W.", "The strongest bonds set the cubic forces' share, which says little of a loosely held atom.", "The carriers' medians are weighted by the heat that each mode carries, and that of the free path needn't be the product of the other two. These medians follow whichever modes still carry the heat, so more scattering can raise them.", "Branches are counted from the lowest at each wavevector.", "The phonons' mesh has 405 wavevectors, and a listed mode's share of the heat is that of all its equivalent wavevectors together. The modes nearest Γ also stand for the longer waves that the mesh misses, so their shares, and those of the lowest frequencies, depend on the mesh.", "Tunnelling between branches is in the conductivity, and is left out of the shares of the heat and of the medians.", "An element's sites are numbered in the order in which the structure lists them.", "The heat capacity and the diffusivity too are the vibrations' alone.", "Wavevectors q are in the reciprocal axes of the conventional cell.", "The values leave out spin–orbit coupling.", "The remaining notes are on the crystal's structure and ground state.", "r²SCAN can choose the wrong magnetic order, or give one to a crystal that really has none."], "caution": "Some of these results are doubtful; see the notes after them.", "structure": {"cell": {"a": 5.384, "c": 8.533}, "sites": [["Sr", "4i", 0, 0.5, 0.2489], ["Cu", "1a", 0, 0, 0], ["Cu", "1d", 0.5, 0.5, 0.5], ["W", "1b", 0, 0, 0.5], ["Mo", "1c", 0.5, 0.5, 0], ["O", "2g", 0, 0, 0.275], ["O", "2h", 0.5, 0.5, 0.2244], ["O", "4j", 0.207, 0.2984, 0], ["O", "4k", 0.1999, 0.7058, 0.5]], "relaxed_in": "r²SCAN", "starting_structure": "a calculated one from the Alexandria database"}, "values": {"conductivity_W_per_m_K": 2.3, "conductivity_by_axis_W_per_m_K": {"a": 2.5, "b": 2.5, "c": 1.9}, "isotopically_pure_conductivity_W_per_m_K": 2.3, "conductivity_in_100_nm_grains_W_per_m_K": 2.0, "conductivity_by_axis_within_one_100_nm_grain_W_per_m_K": {"a": 2.1, "b": 2.1, "c": 1.7}, "frequency_below_which_heat_is_carried_in_100_nm_grains_cm-1": {"50%": 74, "90%": 338}, "percent_of_heat_by_the_lowest_three_branches_in_100_nm_grains": 52, "lattice_thermal_diffusivity_mm2_per_s": 0.85, "isochoric_heat_capacity_MJ_per_m3_K": 2.71, "heat_carriers": {"median_free_path_nm": 8.6, "median_speed_km_per_s": 2.5, "median_lifetime_ps": 3.4, "percent_of_heat_capacity_that_carries_half_the_heat": 1.0}, "frequency_below_which_heat_is_carried_cm-1": {"50%": 61, "90%": 313}, "percent_of_heat_by_frequency_cm-1": {"0 to 50": 37, "50 to 100": 32, "100 to 150": 11, "150 to 200": 6, "200 to 250": 3, "250 to 300": 2, "300 to 350": 3, "350 to 400": 2, "over 400": 5}, "percent_of_heat_by_branch": {"1": 15, "2": 24, "3": 21, "4": 3, "5": 4, "6": 1, "7 to 60": 32}, "modes_that_carry_the_most_heat": [{"branch": 2, "at": "q = (1/9, 0, 0)", "equivalent_wavevectors": 4, "frequency_cm-1": 24, "speed_km_per_s": 3.4, "lifetime_ps": 34, "percent_of_heat": 6.7}, {"branch": 3, "at": "q = (1/9, 0, 0)", "equivalent_wavevectors": 4, "frequency_cm-1": 44, "speed_km_per_s": 6.2, "lifetime_ps": 9.3, "percent_of_heat": 5.8}, {"branch": 3, "at": "q = (0, 0, 1/5)", "equivalent_wavevectors": 2, "frequency_cm-1": 40, "speed_km_per_s": 5.0, "lifetime_ps": 17, "percent_of_heat": 4.2}, {"branch": 3, "at": "q = (1/9, 1/9, 0)", "equivalent_wavevectors": 4, "frequency_cm-1": 60, "speed_km_per_s": 5.8, "lifetime_ps": 6.5, "percent_of_heat": 3.2}, {"branch": 2, "at": "q = (1/9, 0, 1/5)", "equivalent_wavevectors": 8, "frequency_cm-1": 31, "speed_km_per_s": 3.1, "lifetime_ps": 8.5, "percent_of_heat": 2.5}, {"branch": 3, "at": "q = (1/9, 0, 1/5)", "equivalent_wavevectors": 8, "frequency_cm-1": 57, "speed_km_per_s": 5.1, "lifetime_ps": 3.1, "percent_of_heat": 2.5}, {"branch": 1, "at": "q = (1/9, 0, 0)", "equivalent_wavevectors": 4, "frequency_cm-1": 20, "speed_km_per_s": 2.9, "lifetime_ps": 18, "percent_of_heat": 2.4}, {"branch": 1, "at": "q = (1/9, 0, 1/5)", "equivalent_wavevectors": 8, "frequency_cm-1": 30, "speed_km_per_s": 2.6, "lifetime_ps": 11, "percent_of_heat": 2.3}], "heat_capacity_weighted_anharmonic_linewidth_percent_of_frequency": 4.8, "cubic_forces_at_classical_thermal_displacements_percent_of_harmonic": 16, "four_phonon_percent_of_heat_carrying_phonons_scattering": 12, "tunnelling_percent_of_conductivity": 24}, "ground_state": {"method": "r²SCAN", "program": "dft", "energy_above_hull_meV_per_atom": 34, "magnetic_order": "antiferromagnetic"}, "notes_on_the_results": {"notes": ["The forces are those of the antiferromagnetic state that was calculated, at 0 K. Its spins then have less symmetry than the crystal, so the fit averages the force constants over their domains, and misses the harmonic forces by 0.6%. Heat that the spins carry is left out, and so is their scattering of phonons. That scattering would lower the lattice's part, above all where the spins are disordered. In our test at 300 K, MnF₂, MnO and MnTe, and NiO and Fe₂O₃ with a U, came out at 0.7 to 1.4 times their measured conductivities, but Cr₂O₃ at 3.4 times.", "The conductivity would be 11% higher without four-phonon scattering, and unchanged in the relaxation-time approximation.", "Our own correction for the longest sound waves, which phono3py's mesh samples poorly, gives 11% of the conductivity.", "The grains' walls are taken to scatter every phonon. The conductivity in grains includes 0.55 W/(m K) of tunnelling, which was calculated again with the walls' scattering added to the modes' widths. The values by axis within one grain include tunnelling.", "Tunnelling isn't calculated again for the mean values without four-phonon scattering and with one isotope of each element, but is held at 0.55 W/(m K).", "By the fitted force constants, the lowest optical mode at Γ is 78 cm⁻¹, with 99% of its kinetic energy on O (26% on O4 and 25% on O3); and the lowest mode of the waves that double the cell, at Z, is 48 cm⁻¹, moving the atoms mostly perpendicular to c, with 37% of its kinetic energy on Sr, 36% on W, 17% on O (11% on O4) and 11% on Cu (11% on Cu2). A mode can be low because its atoms are heavy, so these shares needn't show which atom is held most loosely.", "At 300 K its phonons are strongly damped. Heat then also shifts their frequencies, which is left out, and can change the value by a third or more.", "A separate calculation of its harmonic spectrum, by frozen waves, found no imaginary mode at its own wavevectors.", "The remaining notes are on the crystal's structure and ground state.", "Without a U, the gap in r²SCAN of a compound with moments on an open d shell can be several times too narrow."]}, "run_times": {"this_property": ["Drawing of randomly displaced supercells: 2 s on 4 vCPUs (AMD EPYC).", "r²SCAN single point, 40 runs (spin-polarised): from 45 s (120 atoms, 6 k-points) to 8.8 min (200 atoms, 2×2×2 k-mesh) on 16 vCPUs, summing to 1.7 h.", "PBEsol+U single point, 3 runs (40 atoms, spin-polarised): from 26 s (24 k-points) to 59 s (90 k-points) on 16 vCPUs (Intel Xeon), summing to 1.9 min.", "PBEsol+U search for the lowest filling of the orbitals (40 atoms, 6 k-points, spin-polarised, light settings): 74 s on 4 vCPUs (Intel Xeon).", "PBEsol+U relaxation (40 atoms, 24 k-points, spin-polarised, 6 steps): 30 s on 16 vCPUs (AMD EPYC).", "PBEsol+U single point with band energies, 3 runs (40 atoms, 90 k-points, spin-polarised): from 77 s (bands at 76 k-points) to 2.6 min (bands at 50 k-points) on 16 vCPUs, summing to 5.8 min.", "PBEsol+U DFPT permittivity and Born charges with their ground state (40 atoms, 36 k-points, further k-points of its own for the field's response, spin-polarised): 6.2 min on 16 vCPUs (Intel Xeon).", "phono3py and FourPhonon, phonon Boltzmann transport with three-phonon scattering and randomly sampled four-phonon processes, after a fit of force constants to given forces (20 atoms, 405 three-phonon q-points): 4.2 min on 16 vCPUs (AMD EPYC).", "Together these used 32 vCPU-hours."]}}